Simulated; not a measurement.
{"formula": "Mg3As2", "space_group": "P4_2/nmc", "property": "effective masses", "method": {"name": "r²SCAN without spin–orbit coupling or phonons, as the bare bands' conductivity masses, averaged over each edge's carriers at 300 K", "program": "The DFT code and BoltzTraP2 26.3.1", "known_error": "In our tests against HSE06 with spin–orbit coupling, r²SCAN's mean masses were 8% off for the electrons of 12 semiconductors and 13% off for the holes of nine, which were mostly too light."}, "notes": ["A carrier's mass is the harmonic mean over directions.", "The distance to the next band is the least at one k-point, among the states within 0.1 eV of the edge.", "Spin–orbit coupling splits a degenerate valence top, and can make the holes' density-of-states mass lighter.", "The remaining notes are on the crystal's structure and ground state.", "The gap in r²SCAN is typically 20 to 30% too narrow, by our tests."], "caution": "The crystal's structure or ground state is in some doubt; see the notes after the results.", "values": {"electron_mass_mₑ": 0.33, "electron_masses_by_direction_mₑ": {"in the ab plane": 0.33, "along c": 0.32}, "electron_density_of_states_mass_mₑ": 0.31, "effective_density_of_conduction_states_at_300_K_per_cm3": 4.3e+18, "conduction_bottom_at": "Γ", "distance_to_the_next_conduction_band_eV": 0.11, "hole_mass_mₑ": 1.0, "hole_masses_by_direction_mₑ": {"in the ab plane": 0.91, "along c": 1.2}, "hole_density_of_states_mass_mₑ": 3.3, "effective_density_of_valence_states_at_300_K_per_cm3": 1.5e+20, "valence_top_at": "Γ", "distance_to_the_next_valence_band_eV": 0.0}, "structure": {"origin_choice": 2, "cell": {"a": 8.728, "c": 12.445}, "sites": [["Mg", "8g", 0.25, 0.0275, 0.1219], ["Mg", "8g", 0.25, 0.5065, 0.381], ["Mg", "8g", 0.25, 0.5238, 0.8595], ["As", "4c", 0.75, 0.25, 0.5022], ["As", "4d", 0.25, 0.25, 0.481], ["As", "8f", 0.0066, 0.9934, 0.25]], "relaxed_in": "r²SCAN", "starting_structure": "a guess, made by putting other elements into another crystal's structure, and relaxing or resizing it with learned potentials"}, "ground_state": {"method": "r²SCAN", "program": "dft", "energy_above_hull_meV_per_atom": 18, "magnetic_order": "none"}, "notes_on_the_results": {"notes": ["Two bands meet at the valence top, to within 5 meV.", "The remaining notes are on the crystal's structure and ground state.", "The crystal lies 18 meV per atom above another structure of this formula, a measured one (COD 1011347) in space group Ia-3."]}, "run_times": {"this_property": ["r²SCAN single point with band energies, 6 runs (40 atoms, 18 k-points): from 18 s (bands at 15 k-points) to 4.3 min (bands at 320 k-points) on 16 vCPUs (Intel Xeon), summing to 15 min.", "r²SCAN single point with band energies (40 atoms, 18 k-points, bands at 1 k-point): 47 s on 4 vCPUs (Intel Xeon).", "BoltzTraP2, band interpolation and Boltzmann transport (40 atoms, 12 bands, 567 irreducible k-points): 5 s on 4 vCPUs (Intel Xeon).", "Together these used 4.0 vCPU-hours."]}}